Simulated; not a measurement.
{"formula": "MoPd3", "space_group": "I4/mmm", "property": "orbital make-up of the electronic states", "method": {"name": "r²SCAN, with Löwdin's projections of the states", "program": "our DFT code", "known_error": "In our tests on 61 crystals, our DFT code and VASP agreed within 0.05 eV on a centre and 1 point on a share nine times in ten, but another choice of orbitals often changes a share by 10 to 60% of itself, and typically moves a centre by 0.1 eV, or by 0.3 for an early metal's d and 0.7 for a metal's p."}, "notes": ["Our DFT code projects the states on free atoms' orbitals, made orthogonal by Löwdin's method, and our own script averages over energy, so counts and shares are approximate.", "A shell's centre is the mean energy of the middle 80% of its filled states, over all its element's atoms, and its marks are the means around their 10% and 90% points. Its count includes its share of the bonds, so a formally empty shell has one too.", "Energies are from the Fermi level, and states are counted down to −12 eV, or −17 for Mo 4d. A shell may have gaps between its marks, so its centre is a mean and needn't be a level. Weight in a distant band can pull a mark far out, and the centre too.", "Densities of states are of both spins, and are converged to about 5%, except beside narrow peaks and in dips. Those at the Fermi level are averaged over about 0.1 eV, so beside a steep edge they take in its tail.", "The rest of the states lies in shells that aren't named, such as most elements' outer s, or in no orbital, as between the atoms. Most metals' empty p shells aren't projected on, so their neighbours' counts and shares take in part of that weight."], "caution": "The crystal's structure or ground state is in some doubt; see the notes after the results.", "values": {"filled_shells": {"Mo 4d": {"electrons_per_atom": 5.1, "centre_eV": -2.8, "lower_mark_eV": -5.5, "upper_mark_eV": -0.3}, "Pd 4d": {"electrons_per_atom": 9.2, "centre_eV": -3.55, "lower_mark_eV": -5.5, "upper_mark_eV": -1.4}}, "states_at_the_fermi_level_per_eV_per_atom": 0.67, "mean_states_per_eV_per_atom_in_ranges_from_the_fermi_level": {"−1.5 to 0 eV": 0.86, "−0.3 to 0 eV": 0.65, "0 to 0.3 eV": 0.73, "0 to 1.5 eV": 0.99}, "shares_at_the_fermi_level_percent": {"Mo 4d": 62, "Pd 4d": 28, "the rest": 10}, "states_at_the_fermi_level_per_eV_per_atom_of_its_element": {"Mo 4d": 1.64, "Pd 4d": 0.25}}, "structure": {"cell": {"a": 3.856, "c": 7.969}, "sites": [["Mo", "2a", 0, 0, 0], ["Pd", "2b", 0, 0, 0.5], ["Pd", "4d", 0, 0.5, 0.25]], "relaxed_in": "r²SCAN", "starting_structure": "a calculated one from the Alexandria database"}, "ground_state": {"method": "r²SCAN", "program": "our DFT code", "energy_above_hull_meV_per_atom": 55, "magnetic_order": "ferromagnetic"}, "notes_on_the_results": {"notes": ["Within 1.5 eV of the Fermi level the density of states, per eV and atom and averaged over about 0.1 eV, is highest (1.52) at +0.90 eV. It stays above half of that from +0.23 to +1.28 eV. Within 1.5 eV of the Fermi level it is lowest (0.59) at the upper end of that range.", "The remaining notes are on the crystal's structure and ground state.", "Another structure of this formula, one built by analogy with a form of MoNi₃, in space group Pmmn, lies 15 meV per atom below the crystal.", "DFT often gives a metal weak moments that the real one lacks, so this one's may not be real."]}, "run_times": {"this_property": ["Our DFT code, r²SCAN single point with density of states, 3 runs (4 atoms, 19×19×19 k-mesh for the density of states, spin-polarised): from 24 s to 45 s (both of those: 10×10×10 k-mesh) on 16 vCPUs (Intel Xeon), summing to 1.8 min."]}}